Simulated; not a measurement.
{"formula": "Ag4S2F", "space_group": "Cmcm", "property": "orbital make-up of the electronic states", "method": {"name": "r²SCAN, with Löwdin's projections of the states", "program": "our DFT code", "known_error": "In our tests on 61 crystals, our DFT code and VASP agreed within 0.05 eV on a centre and 1 point on a share nine times in ten, but another choice of orbitals often changes a share by 10 to 60% of itself, and typically moves a centre by 0.1 eV, or by 0.3 for an early metal's d and 0.7 for a metal's p."}, "notes": ["Our DFT code projects the states on free atoms' orbitals, made orthogonal by Löwdin's method, and our own script averages over energy, so counts and shares are approximate.", "A shell's centre is the mean energy of the middle 80% of its filled states, over all its element's atoms, and its marks are the means around their 10% and 90% points. Its count includes its share of the bonds, so a formally empty shell has one too.", "What a shell has below the lowest energy that is counted, as in the 2s bands of N, O and F, is left out, so its count can be short.", "Energies are from the Fermi level, and states are counted down to −12 eV. A shell may have gaps between its marks, so its centre is a mean and needn't be a level. Weight in a distant band can pull a mark far out, and the centre too.", "Densities of states are of both spins, and are converged to about 5%, except beside narrow peaks and in dips. Those at the Fermi level are averaged over about 0.1 eV, so beside a steep edge they take in its tail.", "The rest of the states lies in shells that aren't named, such as most elements' outer s, or in no orbital, as between the atoms. Most metals' empty p shells aren't projected on, so their neighbours' counts and shares take in part of that weight."], "caution": "The crystal's structure or ground state is in some doubt; see the notes after the results.", "structure": {"cell": {"a": 3.611, "b": 8.637, "c": 15.964}, "sites": [["Ag", "4a", 0, 0, 0], ["Ag", "4c", 0, 0.4082, 0.25], ["Ag", "8f", 0, 0.3132, 0.6365], ["S", "8f", 0, 0.3947, 0.0948], ["F", "4c", 0, 0.1176, 0.25]], "relaxed_in": "r²SCAN", "starting_structure": "a calculated one from the Alexandria database"}, "values": {"filled_shells": {"Ag 4d": {"electrons_per_atom": 9.8, "centre_eV": -3.58, "lower_mark_eV": -5.2, "upper_mark_eV": -2.0}, "S 3p": {"electrons_per_atom": 4.8, "centre_eV": -3.38, "lower_mark_eV": -5.9, "upper_mark_eV": -0.7}, "F 2p": {"electrons_per_atom": 5.7, "centre_eV": -4.07, "lower_mark_eV": -5.4, "upper_mark_eV": -1.8}}, "states_at_the_fermi_level_per_eV_per_atom": 0.23, "mean_states_per_eV_per_atom_in_ranges_from_the_fermi_level": {"−1.5 to 0 eV": 0.54, "−0.3 to 0 eV": 0.22, "0 to 0.3 eV": 0.28, "0 to 1.5 eV": 0.099}, "shares_at_the_fermi_level_percent": {"S 3p": 53, "Ag 4d": 33, "F 2p": 4, "the rest": 10}, "states_at_the_fermi_level_per_eV_per_atom_of_its_element": {"Ag 4d": 0.13, "S 3p": 0.42, "F 2p": 0.066}}, "ground_state": {"method": "r²SCAN", "program": "our DFT code", "energy_above_hull_meV_per_atom": 29, "magnetic_order": "none"}, "notes_on_the_results": {"notes": ["Within 1.5 eV of the Fermi level the density of states, per eV and atom and averaged over about 0.1 eV, is highest (0.82) at −0.90 eV. Within 1.5 eV of the Fermi level it is lowest (0.012) at +1.15 eV.", "The remaining notes are on the crystal's structure and ground state.", "The crystal's relaxation moved far from the starting structure."]}, "run_times": {"this_property": ["Our DFT code, r²SCAN single point with density of states (14 atoms, 363 k-points, 2,000-point k-mesh for the density of states): 2.0 min on 16 vCPUs (Intel Xeon)."]}}